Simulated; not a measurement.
{"formula": "Tl6Te3S", "space_group": "C2/m", "property": "relaxed structure and formation energy", "method": {"name": "r²SCAN+rVV10", "program": "our DFT code", "known_error": "On compounds with a large volume per atom in our tests, it missed measured formation enthalpies by 0.06 eV per atom and volumes by 1.7% on average. Its competing phases and elements may have used any of our builds. Put on one zero, their energies agreed within 0.13 meV per atom in nine of ten, but about one magnetic run in fifty ended in another state."}, "notes": ["A learned potential took the relaxation's first steps, and DFT finished it. No distortion of lower symmetry was looked for, except any that an order of spins or orbitals brings, so the crystal may be unstable against one.", "The values with spin–orbit coupling rest on a further run, with no atom moved. All the others leave it out. In our tests on six compounds, our DFT code and VASP differed by 0.01 eV per atom on average in the coupling's effect on the formation energy.", "The hull is built from a list of measured and predicted phases of these elements, in the same method. Most of those were relaxed by a learned potential and then loosely by DFT, which in a few left the potential's cell as it was.", "Without spin–orbit coupling, which lowers free atoms of Tl, Pb, Bi and Po, the cohesive energy is too high.", "A label such as Tl1 counts that element's sites, in the structure's order.", "The formation energy is relative to hcp Tl, trigonal Te and orthorhombic S₈.", "Our list of phases has no other structure of this formula, so none was compared."], "caution": "Some of these results are doubtful; see the notes after them.", "values": {"formation_energy_eV_per_atom": -0.303, "energy_above_hull_meV_per_atom": 41, "cohesive_energy_eV_per_atom": 2.77, "band_gap_eV": 0.0, "states_at_fermi_level_per_eV_per_atom": 0.03, "unenhanced_sommerfeld_coefficient_mJ_per_K2_per_mol_of_atoms": 0.07, "density_g_per_cm3": 8.43, "volume_Å3_per_atom": 32.33, "magnetic_order": "none", "formation_energy_with_spin_orbit_eV_per_atom": -0.242, "band_gap_with_spin_orbit_eV": 0.0, "states_at_fermi_level_with_spin_orbit_per_eV_per_atom": 0.04, "dimensions_of_bonding": 3, "is_polar": false, "nearest_neighbours_Å": {"Tl–S": 2.83, "Te–Te": 3.0}, "neighbours": {"Tl1": "1 S at 2.83 Å, 3 Te (1 at 3.42 and 2 at 3.61 Å) and 2 Tl at 3.60 Å [TlSTe₃, all to one side, with angles of 75, 86, 97 and 147°; 2 more Te at 4.01 Å]", "Tl2": "1 S at 2.94 Å, 3 Te (1 at 3.22, 1 at 3.40 and 1 at 3.61 Å) and 4 Tl at 3.44 to 3.66 Å [1 more Te at 4.32 Å]", "Te1": "2 Te at 3.00 Å (180° apart) and 4 Tl at 3.40 Å", "Te2": "1 Te at 3.00 Å and 7 Tl (2 at 3.22, 1 at 3.42 and 4 at 3.61 Å)", "S": "6 Tl (2 at 2.83 and 4 at 2.94 Å)"}, "lowest_mixture_of_other_formulas": [{"formula": "Tl5Te3", "space_group": "I4/mcm", "share_of_atoms": 0.753, "formation_energy_eV_per_atom": -0.338, "structure_is_from": "the Materials Project"}, {"formula": "Tl4TeS4", "space_group": "C2", "share_of_atoms": 0.159, "formation_energy_eV_per_atom": -0.332, "structure_is_by_analogy": true}, {"formula": "Tl2S", "space_group": "P3", "share_of_atoms": 0.088, "formation_energy_eV_per_atom": -0.418, "structure_is_from": "the Materials Project"}], "energy_above_that_mixture_meV_per_atom": 41}, "structure": {"cell": {"a": 14.64, "b": 6.932, "c": 6.624, "beta": 105.86}, "sites": [["Tl", "4i", 0.3785, 0, 0.7661], ["Tl", "8j", 0.1452, 0.2522, 0.7732], ["Te", "2a", 0, 0, 0], ["Te", "4i", 0.168, 0, 0.381], ["S", "2d", 0, 0.5, 0.5]], "relaxed_in": "r²SCAN+rVV10", "before_relaxation": {"source": "a calculated one from the Alexandria database", "space_group": "C2/m", "cell": {"a": 14.918, "b": 7.09, "c": 6.708, "beta": 105.75}, "sites": [["Tl", "4i", 0.377, 0, 0.762], ["Tl", "8j", 0.1433, 0.2502, 0.7667], ["Te", "2a", 0, 0, 0], ["Te", "4i", 0.1689, 0, 0.3737], ["S", "2d", 0, 0.5, 0.5]]}}, "notes_on_the_results": {"notes": ["The states at the Fermi level are averaged over about 0.1 eV. Its bands overlap so little that this average may be what gives it most of them, so they and the Sommerfeld coefficient are only rough.", "Through its 3 Te and 1 S, Tl1 shares faces with 2 Tl, edges with 4 Tl, and corners with 9 Tl (Tl–S/Te–Tl 95 to 180°). Through its 3 Te and 1 S, Tl2 shares a face with 1 Tl, edges with 4 Tl, and corners with 9 Tl (Tl–S/Te–Tl 95 to 180°).", "The relaxed crystal is itself among the listed phases, one from Alexandria.", "No moments survive from a start with parallel spins.", "It has no gap, as the valence and conduction bands overlap, by at least 0.15 eV.", "With spin–orbit coupling it has no gap, as the valence and conduction bands overlap by at least 0.24 eV. Without it there is none, as they overlap by at least 0.15 eV. The two overlaps come from different k-points, so a change in them needn't all be the coupling's.", "Its bands, in r²SCAN+rVV10, touch or overlap only slightly, and that functional can close a real gap."]}, "run_times": {"relaxation_and_ground_state": ["The learned potential PET-MAD, first guess at the structure, which DFT may not use (10 atoms): 12 s on 4 vCPUs (Intel Xeon).", "Our DFT code, r²SCAN+rVV10 single point, 3 runs (10 atoms): from 6 s (48 k-points, light settings) to 24 s (30 k-points, spin-polarised) on 4 vCPUs (Intel Xeon), summing to 40 s.", "Our DFT code, r²SCAN+rVV10 relaxation (10 atoms, 60 k-points, 9 steps): 12 s on 16 vCPUs (AMD EPYC).", "Our DFT code, r²SCAN+rVV10 relaxation, 2 runs (10 atoms, 2 steps): 21 s (270 k-points) and 35 s (135 k-points) on 4 vCPUs.", "Our DFT code, r²SCAN+rVV10 single point with band energies, 2 runs (10 atoms, 144 k-points): 12 s (bands at 14 k-points) and 35 s (bands at 189 k-points) on 4 vCPUs (AMD EPYC).", "Our DFT code, r²SCAN+rVV10 single point with band energies (10 atoms, 144 k-points, bands at 15 k-points): 9 s on 16 vCPUs (Intel Xeon).", "Our DFT code, r²SCAN+rVV10 single point with density of states (10 atoms, 60 k-points, 480-point k-mesh for the density of states): 23 s on 4 vCPUs (Intel Xeon 6975P-C).", "Our DFT code, r²SCAN+rVV10+SOC single point with density of states (10 atoms, 60 k-points, 480-point k-mesh for the density of states): 2.7 min on 16 vCPUs (AMD EPYC).", "Our DFT code, r²SCAN+rVV10+SOC single point with band energies (10 atoms, 60 k-points, bands at 12 k-points): 26 s on 4 vCPUs (Intel Xeon 6975P-C).", "Together these used 62 vCPU-minutes."]}}